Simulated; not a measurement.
{"formula": "Ca5Y", "space_group": "P2/m", "property": "Bader charges", "method": {"name": "r²SCAN, with Bader's analysis of the density", "program": "our DFT code", "known_error": "In our tests on over 100 crystals, our DFT code's and VASP's mean charges of an element differed by 0.01 e in the median, and by about 0.3 e at most, in perchlorates, where our DFT code's match a calculation with all the electrons."}, "notes": ["Sites are numbered by element in the order of the structure's list, and are given only where an element's atoms differ by 0.05 e or more.", "A Bader charge is not an oxidation state: in a salt it's usually smaller, and in an alloy it also counts how the atoms share the space.", "Our own script averages the atoms' charges, and gives any maximum of the density on a bond between two like atoms of a non-metal or metalloid to those atoms.", "Electrons between the atoms, as in an electride, count as an atom's unless the density has a maximum there."], "caution": "The crystal's structure or ground state is in some doubt; see the notes after the results.", "values": {"mean_charges_e": {"Ca": 0.66, "Y": -2.79}, "charges_of_unlike_sites_e": {"Ca1": 0.91, "Ca2": 0.96, "Ca3": 0.77, "Ca4": 0.69, "Ca5": 0.5, "Ca6": 0.4}, "mean_basin_volumes_Å3": {"Ca": 29.6, "Y": 89.5}, "electrons_outside_the_atoms_per_formula_unit": 0.49}, "structure": {"cell": {"a": 9.774, "b": 3.888, "c": 13.365, "beta": 103.3}, "sites": [["Ca", "1a", 0, 0, 0], ["Ca", "1c", 0, 0, 0.5], ["Ca", "2m", 0.3219, 0, 0.3843], ["Ca", "2m", 0.327, 0, 0.8825], ["Ca", "2n", 0.3291, 0.5, 0.1392], ["Ca", "2n", 0.3308, 0.5, 0.6385], ["Y", "2n", 0.0014, 0.5, 0.2504]], "relaxed_in": "r²SCAN", "starting_structure": "a calculated one from the Alexandria database"}, "ground_state": {"method": "r²SCAN", "program": "our DFT code", "energy_above_hull_meV_per_atom": 66, "magnetic_order": "antiferromagnetic"}, "notes_on_the_results": {"notes": ["The density has maxima away from the nuclei, whose 0.49 electrons per formula unit belong to no atom.", "The basins leave out 4% of the cell, where the density is under 0.001 electrons per bohr³ or belongs to no atom.", "The remaining notes are on the crystal's structure and ground state.", "The crystal's relaxation began in space group Cmmm with 6 atoms in the primitive cell, and didn't keep that symmetry.", "Another structure of this formula, one from Alexandria in space group P4/mmm, lies 12 meV per atom below the crystal.", "DFT often gives a metal weak moments that the real one lacks, so this one's may not be real.", "Against the structure on which the magnetic orders were first compared, the lowest one's relaxation strains the crystal by up to 6.1% and shifts atoms by up to 0.76 Å."]}, "run_times": {"this_property": ["Our DFT code, r²SCAN single point with Bader charges (24 atoms, 144 k-points, spin-polarised): 62 min on 16 vCPUs (Intel Xeon)."]}}